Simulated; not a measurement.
{"formula": "NbOF3", "space_group": "P-1", "property": "orbital make-up of the electronic states", "method": {"name": "r²SCAN+rVV10, with Löwdin's projections of the states", "program": "our DFT code", "known_error": "In our tests on 61 crystals, our DFT code and VASP agreed within 0.05 eV on a centre and 1 point on a share nine times in ten, but another choice of orbitals often changes a share by 10 to 60% of itself, and typically moves a centre by 0.1 eV, or by 0.3 for an early metal's d and 0.7 for a metal's p."}, "notes": ["Our DFT code projects the states on free atoms' orbitals, made orthogonal by Löwdin's method, and our own script averages over energy, so counts and shares are approximate.", "A shell's centre is the mean energy of the middle 80% of its filled states, over all its element's atoms, and its marks are the means around their 10% and 90% points. Its count includes its share of the bonds, so a formally empty shell has one too.", "What a shell has below the lowest energy that is counted, as in the 2s bands of N, O and F, is left out, so its count can be short.", "Energies are from the valence-band top, and states are counted down to −12 eV. A shell may have gaps between its marks, so its centre is a mean and needn't be a level. Weight in a distant band can pull a mark far out, and the centre too.", "The shares of the highest filled and the lowest empty state are means over any states that are degenerate with them. Those within 0.3 eV can differ, since a flatter band nearby can outweigh that state.", "The rest of the states lies in shells that aren't named, such as most elements' outer s, or in no orbital, as between the atoms. Most metals' empty p shells aren't projected on, so their neighbours' counts and shares take in part of that weight.", "The remaining notes are on the crystal's structure and ground state.", "In a wide-gap oxide of Ti, V, Nb, Ta, Mo or W, the gap in r²SCAN+rVV10 is typically 0 to 15% below the measured edge of absorption, by our tests."], "structure": {"cell": {"a": 6.024, "b": 7.624, "c": 8.673, "alpha": 101.67, "beta": 104.45, "gamma": 113.67}, "sites": [["Nb", "2i", 0.0125, 0.0351, 0.2068], ["Nb", "2i", 0.1537, 0.4075, 0.6302], ["O", "2i", 0.0585, 0.208, 0.7196], ["O", "2i", 0.0748, 0.2177, 0.4022], ["F", "2i", 0.0536, 0.1813, 0.0456], ["F", "2i", 0.1933, 0.621, 0.8015], ["F", "2i", 0.198, 0.6186, 0.488], ["F", "2i", 0.346, 0.0636, 0.2429], ["F", "2i", 0.3477, 0.0868, 0.8995], ["F", "2i", 0.5075, 0.4978, 0.6838]], "relaxed_in": "r²SCAN+rVV10", "starting_structure": "a calculated one from the Alexandria database"}, "values": {"filled_shells": {"Nb 4d": {"electrons_per_atom": 2.3, "centre_eV": -3.33, "lower_mark_eV": -4.6, "upper_mark_eV": -1.6}, "O 2p": {"electrons_per_atom": 4.7, "centre_eV": -1.57, "lower_mark_eV": -4.0, "upper_mark_eV": -0.2}, "F 2p": {"electrons_per_atom": 5.5, "centre_eV": -2.23, "lower_mark_eV": -4.0, "upper_mark_eV": -0.9}}, "shares_within_0.3_eV_of_the_valence_band_top_percent": {"O 2p": 76, "F 2p": 21, "Nb 4d": 3, "the rest": 1}, "shares_within_0.3_eV_of_the_conduction_band_bottom_percent": {"Nb 4d": 82, "F 2p": 10, "O 2p": 5, "the rest": 3}, "shares_of_the_highest_filled_state_percent": {"O 2p": 85, "F 2p": 11, "Nb 4d": 2, "the rest": 1}, "shares_of_the_lowest_empty_state_percent": {"Nb 4d": 83, "F 2p": 9, "O 2p": 5, "the rest": 3}}, "ground_state": {"method": "r²SCAN+rVV10", "program": "our DFT code", "energy_above_hull_meV_per_atom": 71, "magnetic_order": "none"}, "notes_on_the_results": {"notes": ["The remaining notes are on the crystal's structure and ground state.", "The crystal lies 71 meV per atom above another structure of this formula, one from our own calculations in space group Cmcm."]}, "run_times": {"this_property": ["Our DFT code, r²SCAN+rVV10 single point with density of states (20 atoms, 80 k-points, 630-point k-mesh for the density of states): 1.7 min on 16 vCPUs (Intel Xeon)."]}}